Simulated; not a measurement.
{"property": "core-level binding energies and their shifts (XPS)", "surface": "bare rutile SnO₂(110)", "species": "AcOH (acetic acid), after a reaction on the surface. It is split into C2H3O2 (bonded to the surface's Sn) and H (bonded to the surface's O). Within the adsorbate 1 O–H bond opened.", "structure_from": "r²SCAN+rVV10 in our DFT code relaxed it, after a search with a learned potential. That search was for the whole adsorbate and met this product on the way, so other products may lie lower, and the barrier to it wasn't calculated. In that functional it lies at -3.18 eV from the clean slab and the free adsorbate.", "series": ["Core levels of the products of the adsorption of AcOH on bare oxides, changing the oxide", "Core levels of the products of the adsorption of AcOH on the bare (110) faces of rutile oxides, changing the metal", "Core levels of the products of the adsorption of AcOH on rutile SnO₂(110), changing how the surface is ended"], "slab": "The slab was cut from the bulk crystal, with 4 trilayers, of which the lowest 2 are held. Its back is bare and relaxed. Here its cell has 98 O, 48 Sn, 2 C and 4 H in all, on 1.29 nm², which makes 0.78 of the added species per nm². Binding on this face changes with the number of layers. On the bare slab, split water is bound about 0.1 eV (6%) more weakly than with five or six.", "definition": "A binding energy is the energy that takes one electron out of that atom's core shell, with the other electrons relaxed and the nuclei held, as in the main line of an X-ray photoelectron spectrum (XPS). It counts from the clean face's vacuum level, with the substrate's own lines held where they are on the clean face, as spectra are aligned in practice. A measured spectrum counts from the sample's Fermi level, and so lies several eV lower, so it's the distances between the lines here, the substrate's included, that compare with one. A shift is this line less the other, so that a positive one is a higher binding energy. Its initial-state part is the change in the depth of the shell's Kohn–Sham level without a hole, and its final-state part is the rest, which is negative where the hole is better screened. Satellites, multiplets and vibrations are left out.", "method": "Plane-wave PAW DFT in VASP 6.6.1, in r²SCAN, HSE06 and PBEsol, all on that one structure, with a cutoff of 450 eV, real-space projectors, Gaussian smearing of 0.05 eV, the Γ point, and the Coulomb kernel cut off across the vacuum. The PAW files are O, Sn_d, C and H. Each energy is the difference of two self-consistent total energies, with and without the hole (ΔSCF). The hole is spherical and has no spin, and the rest of the core is frozen. The runs have no spin. The electron leaves the slab. Our own classical correction turns the thin slab, with a hole in every cell, into a thick solid with one hole. It treats the hole as a charge in a layered dielectric (after Komsa and Pasquarello, Phys. Rev. Lett. 110, 095505, 2013), whose permittivity is the slab's own answer to a field in r²SCAN. With a hole the bands' fillings are held, with few or no empty bands, so VASP's warnings of too few bands and of their order are expected. The energy is minimised until a step gains under 3 meV, or for at most 16 steps (twice, if those still gain over 30), in PBEsol from the ground state's orbitals, and then in each other functional from the last one's. That aims at the state which grows out of the ground state, though where the hole pulls an empty level down, electrons can drift into it. Charges are Bader's, from critic2, and count the hole's own. They're only a rough guide to a shift, since a hole makes its atom's basin swell, and the border between two atoms of one element moves easily. So a species' gain of Bader electrons overstates what the hole draws from the slab, most of all where its atom is bonded to the surface. A bond here is a distance within about 0.4 Å of the sum of two covalent radii.", "scale": "The calculation gives only differences, so each functional is made to match one measured line of each element, which no shift depends on: O 1s at 539.9 eV in H2O gas (as given by Ozaki et al., 2016); C 1s at 290.84 eV in CH4 gas (as given by Wang and Chong, 2025); Sn 3d5/2 at 484.9 eV from the Fermi level in white tin (as given by the X-Ray Data Booklet), with HSE06 made to match r²SCAN on SnMe4 gas instead. ", "known_errors": "Our lab check was on OH, water and small molecules on oxides, half of them on TiO₂. r²SCAN missed 14 measured shifts between two lines of one element in one sample by 0.30 eV on average, or 11% of their mean size (HSE06 by 0.31 eV and PBEsol by 0.29 eV), and by 1.1 at most, and had the right sign in 14 of the 14 of 0.2 eV or more. It missed 4 distances between lines of unlike elements by 0.34 eV on average, or 0.16% (HSE06 by 0.26 eV and PBEsol by 0.53 eV), and by 0.5 at most. That met our own marks. It had no case like this one, with such a species on this sort of substrate, so these values' errors may be larger. The scale of Sn is set in a metallic crystal, and carries over to other materials less well. On such scales r²SCAN's binding energies of gases were off from measurements by -0.1 to +0.1 eV for Sn, -1.2 to -0.3 eV for Ti, -1.1 to -0.3 eV for Cr, +0.3 to +0.4 eV for Fe and +0.2 to +0.9 eV for Co (at most 0.3%), and no other element was tested. A distance between such a line and another element's has that error too, and shifts between like compounds should be surer. On the molecules by which we chose the PAW files, r²SCAN's shifts differed on average from those of all-electron PySCF, whose whole core relaxes, by 0.03 eV for O (2%; 8 molecules; 0.05 eV in the final-state part alone), 0.05 eV for C (1%; 10 molecules; 0.03 eV in the final-state part alone) and 0.03 eV for Sn (1%; 5 molecules; 0.17 eV in the final-state part alone). In tests on a few insulators and semiconductors, a line moved by 0.03 eV on average and 0.16 at most with the holes twice as far apart, at the same coverage (21 holes, in PBEsol); by 0.03 eV on average and 0.10 at most with a thicker slab (9 holes, in PBEsol); by 0.01 eV on average and 0.08 at most with a finer k-mesh (15 holes, in PBEsol); by 0.03 eV on average and 0.13 at most with a cutoff of 600 eV and exact projectors (9 holes, in r²SCAN). Between our thin slabs of one compound, the distance of the substrate's own lines from each other varies by up to about 0.4 eV (0.7 in SrTiO₃). No shift of a surface species from a free molecule was checked against measurements, and such a one also has the error of the face's vacuum level. The lines are for this coverage, and include the field of the species in the other cells. In three PBEsol tests outside metals, a quarter of the coverage moved a line by 0.14 to 0.37 eV, or 14 to 27% of the species' change to the vacuum level. A line also depends on its structure: bonds 0.02 Å shorter moved one molecule's Hf 4f by 0.22 eV.", "substrate": {"about": "Its own lines are of a hole on one atom near the clean slab's middle, which is only 6 Å under its outermost atoms, moved by their initial-state shifts to the mean of that element's atoms there.", "binding_energy_eV": {"Sn 3d5/2": {"r²SCAN": 492.99, "HSE06": 493.2, "PBEsol": 492.61}, "O 1s": {"r²SCAN": 536.94, "HSE06": 537.0, "PBEsol": 536.83}}, "standard_deviation_of_those_atoms'_levels_in_r²SCAN_eV": {"Sn": 0.11, "O": 0.06}, "electronic_permittivity_in_the_slab's_middle_in_r²SCAN": 4.1, "change_of_the_vacuum_level_from_the_clean_face's_in_r²SCAN_eV": -0.94}, "lines": [{"line": "O 1s", "atom": "O1", "which_is": "O in C2H3O2, bonded to C, and to Sn of the surface", "atoms_like_it_with_itself": 2, "bond_lengths_ang": {"C": [1.27], "surface Sn": [2.12]}, "height_over_the_clean_face's_outermost_heavy_atom_ang": 0.6, "binding_energy_eV": {"r²SCAN": 538.6, "HSE06": 538.63, "PBEsol": 538.47}, "shifts": [{"from": "the substrate's own line", "eV": {"r²SCAN": 1.66, "HSE06": 1.63, "PBEsol": 1.64}, "initial-state_part_in_r²SCAN_eV": 0.6, "final-state_part_in_r²SCAN_eV": 1.06}, {"from": "free AcOH's O bonded to C", "eV": {"r²SCAN": 0.41, "HSE06": 0.44, "PBEsol": 0.21}, "initial-state_part_in_r²SCAN_eV": 2.36, "final-state_part_in_r²SCAN_eV": -1.95}], "in_r²SCAN": {"bader_charge_without_and_with_the_hole_e": [-1.22, -0.72], "species'_gain_of_bader_electrons_with_the_hole": 0.24, "correction_for_the_hole's_images_already_included_eV": 3.05}}, {"line": "C 1s", "atom": "C2", "which_is": "C in C2H3O2, bonded to 2 O and C", "atoms_like_it_with_itself": 1, "bond_lengths_ang": {"O": [1.27, 1.28], "C": [1.49]}, "height_over_the_clean_face's_outermost_heavy_atom_ang": 1.2, "doubt": "Its energy was slow to settle, probably as electrons drifted into a level that the hole pulls down. So every functional's value may include some or all of that transfer, and a measured line may be split, or lie higher. ", "binding_energy_eV": {"r²SCAN": 295.28, "HSE06": 295.65, "PBEsol": 294.94}, "shifts": [{"from": "free AcOH's C bonded to 2 O and C", "eV": {"r²SCAN": 0.02, "HSE06": 0.17, "PBEsol": -0.22}, "initial-state_part_in_r²SCAN_eV": 1.99, "final-state_part_in_r²SCAN_eV": -1.97}], "in_r²SCAN": {"bader_charge_without_and_with_the_hole_e": [1.61, 0.48], "species'_gain_of_bader_electrons_with_the_hole": 0.3, "correction_for_the_hole's_images_already_included_eV": 3.09}}, {"line": "C 1s", "atom": "C3", "which_is": "C in C2H3O2, bonded to 3 H and C", "atoms_like_it_with_itself": 1, "bond_lengths_ang": {"H": [1.09, 1.09, 1.09], "C": [1.49]}, "height_over_the_clean_face's_outermost_heavy_atom_ang": 2.6, "binding_energy_eV": {"r²SCAN": 291.47, "HSE06": 291.57, "PBEsol": 291.32}, "shifts": [{"from": "free AcOH's C bonded to 3 H and C", "eV": {"r²SCAN": -0.1, "HSE06": -0.04, "PBEsol": -0.24}, "initial-state_part_in_r²SCAN_eV": 1.1, "final-state_part_in_r²SCAN_eV": -1.2}], "in_r²SCAN": {"bader_charge_without_and_with_the_hole_e": [-0.05, -1.1], "species'_gain_of_bader_electrons_with_the_hole": 0.17, "correction_for_the_hole's_images_already_included_eV": 3.38}}, {"line": "Sn 3d5/2", "atom": "Sn4", "which_is": "surface Sn bonded to 5 O, and to O of the species", "atoms_like_it_with_itself": 2, "bond_lengths_ang": {"O": [2.05, 2.05, 2.07, 2.07, 2.08], "species O": [2.12]}, "height_over_the_clean_face's_outermost_heavy_atom_ang": -1.5, "binding_energy_eV": {"r²SCAN": 493.3, "HSE06": 493.53, "PBEsol": 492.92}, "shifts": [{"from": "the substrate's own line", "eV": {"r²SCAN": 0.31, "HSE06": 0.32, "PBEsol": 0.31}, "initial-state_part_in_r²SCAN_eV": 0.16, "final-state_part_in_r²SCAN_eV": 0.15}], "in_r²SCAN": {"bader_charge_without_and_with_the_hole_e": [2.57, 2.87], "correction_for_the_hole's_images_already_included_eV": 2.8}}, {"line": "O 1s", "atom": "O5", "which_is": "surface O bonded to H and 2 Sn", "atoms_like_it_with_itself": 1, "bond_lengths_ang": {"H": [0.96], "Sn": [2.12, 2.13]}, "height_over_the_clean_face's_outermost_heavy_atom_ang": 0.0, "binding_energy_eV": {"r²SCAN": 538.72, "HSE06": 538.76, "PBEsol": 538.53}, "shifts": [{"from": "the substrate's own line", "eV": {"r²SCAN": 1.78, "HSE06": 1.76, "PBEsol": 1.7}, "initial-state_part_in_r²SCAN_eV": 0.73, "final-state_part_in_r²SCAN_eV": 1.05}], "in_r²SCAN": {"bader_charge_without_and_with_the_hole_e": [-1.28, null], "correction_for_the_hole's_images_already_included_eV": 2.9}}], "agreement_of_the_functionals": {"shifts_whose_sign_they_agree_on": 4, "shifts_whose_sign_they_disagree_on": 1, "other_shifts_within_0.1_eV_of_zero_in_one_or_more": 1, "their_mean_span": "0.16 eV, or 22% of the shifts' mean size"}, "clean_face's_top_atoms'_binding_energies_in_r²SCAN_eV": ["O bonded to 2 Sn, 0.0 Å deep: 535.38", "Sn bonded to 6 O, 1.2 Å deep: 492.40", "O bonded to 3 Sn, 1.3 Å deep: 537.41", "Sn bonded to 5 O, 1.6 Å deep: 493.82", "O bonded to 3 Sn, 2.6 Å deep: 536.42"], "structure": {"about": "In Å, with z along the outward normal. The atoms with lines are numbered, and the rest of the species and the slab's nearest atoms follow.", "cell_ang": [[11.709, 0.0, 0.0], [4.018, 10.997, 0.0], [0.0, 0.0, 26.0]], "atoms": ["O1 0.00 0.00 0.00", "C2 -0.96 -0.61 0.56", "C3 -1.15 -0.36 2.02", "Sn4 0.40 0.21 -2.07", "O5 -0.28 -4.36 -0.62", "O -1.81 -1.39 0.00", "H -1.78 0.53 2.10", "H -0.20 -0.14 2.49", "H -1.66 -1.19 2.49", "H -0.63 -3.86 0.13", "O 0.45 0.23 -4.13", "O -1.64 0.37 -2.21", "O -0.15 -1.78 -2.18", "O 2.46 0.12 -1.91", "O 1.02 2.18 -1.92", "Sn -1.67 -5.32 -1.90", "Sn -2.20 -1.59 -2.08", "Sn 1.08 -3.39 -1.95", "O -0.26 -4.44 -3.19", "O 2.20 -5.17 -1.89", "O 3.63 4.02 -1.89", "O -2.79 -3.58 -1.90", "O -4.25 -1.53 -1.92", "O 2.29 -2.52 -0.65", "O -2.90 -6.19 -0.63", "Sn 3.02 2.05 -2.19", "O -1.52 2.92 -0.62", "O -4.09 1.11 -0.63"]}, "run_times": ["the ground state of a slab in VASP, in PBEsol and then r²SCAN and then HSE06, with its answer to a field (152 atoms): 4,217 s on 16 vCPUs (AMD EPYC).", "a core hole of a slab in VASP, in PBEsol and then r²SCAN and then HSE06, 5 runs (152 atoms): 2,760 to 4,935 s each on 16 vCPUs (AMD EPYC, Intel Xeon)."]}